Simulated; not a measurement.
{"formula": "K2Li2PuO4", "space_group": "C2/m", "property": "electric field gradients and quadrupole couplings", "method": {"name": "r²SCAN+U (U = 1 eV on Pu)", "program": "dft", "known_error": "In our tests on 74 crystals, none a known magnet or with a U, 83 quadrupole couplings lay typically 10% from the measured ones, but small ones can be far off, and in four salts with nearly degenerate d orbitals Fe's Mössbauer splittings were mostly 1.6 to 3 times too large."}, "notes": ["The gradients are for atoms at rest. Vzz is the tensor's principal value of largest size. A coupling is the size of eQVzz/h, for the isotope's tabulated quadrupole moment Q (Stone, IAEA, INDC(NDS)-0833, 2021). A site's number counts its element's sites in the structure's order.", "Spin–orbit coupling is left out, which can move the gradients at and beside Pu. In our tests it moved some heavy elements' by next to nothing, and Bi's in Bi₂Se₃ by over half.", "The gradients are those of the magnetic state, whose order, uneven filling of the orbitals or slight distortion can give a site a gradient or an asymmetry that the structure's symmetry forbids. Where it makes a site's atoms differ, the largest is given. An NQR line leaves out the hyperfine field of that order, which would split it.", "The remaining notes are on the crystal's structure and ground state.", "With spin–orbit coupling a gap in r²SCAN+U is usually too narrow, so it needn't be nearer the real one than the gap without.", "r²SCAN+U can choose the wrong magnetic order, or give one to a crystal that really has none."], "caution": "Some of these results are doubtful; see the notes after them.", "structure": {"cell": {"a": 12.354, "b": 3.477, "c": 6.414, "beta": 111.87}, "sites": [["K", "4i", 0.1398, 0, 0.5677], ["Li", "4i", 0.317, 0, 0.019], ["Pu", "2a", 0, 0, 0], ["O", "4i", 0.1932, 0, 0.1367], ["O", "4i", 0.4821, 0, 0.2144]], "relaxed_in": "r²SCAN+U (U = 1 eV on Pu)", "starting_structure": "a calculated one from the Alexandria database"}, "values": {"sites": {"K": {"Vzz_1e21_V_per_m2": 1.42, "asymmetry": 0.77, "isotope": "39K", "quadrupole_coupling_size_MHz": 2.07, "highest_NQR_line_MHz": 1.13}, "Li": {"Vzz_1e21_V_per_m2": 0.093, "asymmetry": 0.05, "Vzz_axis": "at 76° to its shortest bond (to O)", "isotope": "7Li", "quadrupole_coupling_size_MHz": 0.09, "highest_NQR_line_MHz": 0.045}, "Pu": {"Vzz_1e21_V_per_m2": null}, "O1": {"Vzz_1e21_V_per_m2": -0.36, "asymmetry": 0.08, "isotope": "17O", "quadrupole_coupling_size_MHz": 0.221, "highest_NQR_line_MHz": 0.066}, "O2": {"Vzz_1e21_V_per_m2": 0.92, "asymmetry": 0.83, "isotope": "17O", "quadrupole_coupling_size_MHz": 0.572, "highest_NQR_line_MHz": 0.155}}}, "ground_state": {"method": "r²SCAN+U", "program": "dft", "energy_above_hull_meV_per_atom": 18, "magnetic_order": "antiferromagnetic"}, "notes_on_the_results": {"notes": ["In 10²¹ V/m², Vzz comes out as +52.2 (asymmetry 0.35) at Pu. That isn't given as a value, since the f shell may be partly filled, and this calculation can't be relied on for which of its orbitals are filled.", "Where the asymmetry is near 1, Vzz's sign and axis say little.", "The remaining notes are on the crystal's structure and ground state.", "The ground state's moments on plutonium are the spins alone, without the orbital moments that spin–orbit coupling brings. The real moments on plutonium, and their order, may be quite different, or they may vanish.", "The electrons with a U may settle in several states, and this is the lowest that a search found in this cell."]}, "run_times": {"this_property": ["r²SCAN+U single point with electric field gradients (18 atoms, 192 k-points, spin-polarised): 44 s on 16 vCPUs (AMD EPYC)."]}}